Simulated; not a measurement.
{"formula": "P3N5", "space_group": "C2/c", "property": "electronic permittivity and Born charges", "method": {"name": "HSE06 perturbation theory, with the ions held, on the structure from r²SCAN", "program": "dft", "known_error": "In our tests of HSE06 on 19 crystals without moments, the electronic permittivity was typically 2% from the measured one, and at worst 35% too low."}, "notes": ["Those differ slightly, which adds to the error of any difference between the runs, and can by itself fail a check.", "The indices and the reflectance, at normal incidence, hold well below the gap and above the vibrations, and the polarisability is by Clausius and Mossotti's relation. A single permittivity is a mean over directions, and the single index and the reflectance follow from the mean electronic permittivity. The principal indices are listed lowest first, and the birefringence is their spread.", "Tensors have x along a and y in the plane of a and b, and a Born tensor is that of the atom at its site's listed position, with a row for each direction of the field. An element's sites are numbered in the structure's order.", "The structure's stability wasn't tested in HSE06.", "The remaining notes are on the crystal's structure and ground state.", "A measured crystal that otherwise matches it is reported with a distortion to a lower symmetry, which the calculated one lacks.", "The gap in r²SCAN is typically 20 to 30% too narrow, by our tests."], "caution": "Some of these results are doubtful; see the notes after them.", "values": {"electronic_permittivity": 3.66, "refractive_index": 1.91, "principal_refractive_indices": [1.857, 1.907, 1.974], "birefringence": 0.117, "reflectance_below_the_gap": 0.098, "electronic_polarisability_Å3_per_formula_unit": 11.1, "electronic_permittivity_tensor": [[3.79, 0, -0.19], [0, 3.64, 0], [-0.19, 0, 3.55]], "born_charges_e": [{"site": "P1", "mean": 4.31, "tensor": [[4.41, 0, 0.11], [0, 3.89, 0], [-0.9, 0, 4.61]]}, {"site": "P2", "mean": 4.26, "tensor": [[4.62, 0.43, -0.73], [0.74, 4.48, 0.78], [-0.29, 0.71, 3.68]]}, {"site": "N1", "mean": -2.71, "tensor": [[-2.6, -1.76, -0.47], [-1.82, -3.86, -1.03], [-0.57, -1.08, -1.66]]}, {"site": "N2", "mean": -2.54, "tensor": [[-2.71, 0.96, 1.03], [1.0, -2.42, -1.08], [1.11, -1.07, -2.49]]}, {"site": "N3", "mean": -2.52, "tensor": [[-2.81, 0.22, -0.11], [0.15, -2.08, 0.87], [-0.09, 0.95, -2.66]]}]}, "structure": {"cell": {"a": 8.132, "b": 5.862, "c": 9.183, "beta": 115.73}, "sites": [["P", "4e", 0, 0.4825, 0.25], ["P", "8f", 0.134, 0.2041, 0.0551], ["N", "4a", 0, 0, 0], ["N", "8f", 0.1315, 0.3612, 0.1914], ["N", "8f", 0.1448, 0.3554, 0.9001]], "relaxed_in": "r²SCAN", "starting_structure": "a measured one from the Crystallography Open Database"}, "ground_state": {"method": "r²SCAN", "program": "dft", "energy_above_hull_meV_per_atom": 0, "magnetic_order": "none"}, "notes_on_the_results": {"notes": ["The field's k-mesh was a little too coarse. So HSE06's response is corrected by two thirds of the change that r²SCAN shows from that mesh to a converged one, since HSE06's electronic permittivity changed by about that share in our tests. Uncorrected, the mean electronic permittivity is 3.63.", "The remaining notes are on the crystal's structure and ground state.", "The crystal's relaxation began in space group Cc with 16 atoms in the primitive cell, and ended within 0.03 Å of the higher symmetry of space group C2/c."]}, "run_times": {"this_property": ["HSE06 single point (16 atoms, 15 k-points): 14 s on 16 vCPUs (AMD EPYC).", "HSE06 DFPT permittivity and Born charges with their ground state (16 atoms, 15 k-points): 4.3 min on 16 vCPUs (AMD EPYC).", "r²SCAN DFPT permittivity and Born charges with their ground state (16 atoms, 15 k-points): 61 s on 4 vCPUs (AMD EPYC).", "r²SCAN DFPT permittivity and Born charges with their ground state (16 atoms, 50 k-points, 50-point k-mesh for the density and further k-points of its own for the field's response): 10 s on 16 vCPUs (AMD EPYC).", "Together these used 79 vCPU-minutes."]}}